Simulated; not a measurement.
{"formula": "V2W3Al", "space_group": "C2/m", "property": "orbital make-up of the electronic states", "method": {"name": "r²SCAN, with Löwdin's projections of the states", "program": "our DFT code", "known_error": "In our tests on 61 crystals, our DFT code and VASP agreed within 0.05 eV on a centre and 1 point on a share nine times in ten, but another choice of orbitals often changes a share by 10 to 60% of itself, and typically moves a centre by 0.1 eV, or by 0.3 for an early metal's d and 0.7 for a metal's p."}, "notes": ["Our DFT code projects the states on free atoms' orbitals, made orthogonal by Löwdin's method, and our own script averages over energy, so counts and shares are approximate.", "A shell's centre is the mean energy of the middle 80% of its filled states, over all its element's atoms, and its marks are the means around their 10% and 90% points. Its count includes its share of the bonds, so a formally empty shell has one too.", "Energies are from the Fermi level, and states are counted down to −17 eV. A shell may have gaps between its marks, so its centre is a mean and needn't be a level. Weight in a distant band can pull a mark far out, and the centre too.", "Densities of states are of both spins, and are converged to about 5%, except beside narrow peaks and in dips. Those at the Fermi level are averaged over about 0.1 eV, so beside a steep edge they take in its tail.", "The rest of the states lies in shells that aren't named, such as most elements' outer s, or in no orbital, as between the atoms. Most metals' empty p shells aren't projected on, so their neighbours' counts and shares take in part of that weight.", "These states are calculated without spin–orbit coupling, which would split W 5d."], "values": {"filled_shells": {"V 3d": {"electrons_per_atom": 3.9, "centre_eV": -1.41, "lower_mark_eV": -3.7, "upper_mark_eV": -0.3}, "W 5d": {"electrons_per_atom": 5.0, "centre_eV": -2.64, "lower_mark_eV": -4.8, "upper_mark_eV": -0.8}, "Al 3p": {"electrons_per_atom": 2.5, "centre_eV": -3.19, "lower_mark_eV": -6.1, "upper_mark_eV": -0.8}}, "states_at_the_fermi_level_per_eV_per_atom": 0.69, "mean_states_per_eV_per_atom_in_ranges_from_the_fermi_level": {"−1.5 to 0 eV": 1.06, "−0.3 to 0 eV": 0.74, "0 to 0.3 eV": 0.59, "0 to 1.5 eV": 0.53}, "shares_at_the_fermi_level_percent": {"V 3d": 47, "W 5d": 36, "Al 3p": 6, "the rest": 11}, "states_at_the_fermi_level_per_eV_per_atom_of_its_element": {"V 3d": 0.98, "W 5d": 0.5, "Al 3p": 0.24}}, "structure": {"cell": {"a": 13.088, "b": 4.395, "c": 7.597, "beta": 125.14}, "sites": [["V", "4i", 0.0357, 0, 0.2029], ["V", "4i", 0.207, 0, 0.0331], ["W", "4i", 0.1232, 0, 0.6266], ["W", "4i", 0.2871, 0, 0.4457], ["W", "4i", 0.4587, 0, 0.2864], ["Al", "4i", 0.3728, 0, 0.8685]], "relaxed_in": "r²SCAN", "starting_structure": "a calculated one from the Alexandria database"}, "ground_state": {"method": "r²SCAN", "program": "our DFT code", "energy_above_hull_meV_per_atom": 100, "magnetic_order": "none"}, "notes_on_the_results": {"notes": ["Within 1.5 eV of the Fermi level the density of states, per eV and atom and averaged over about 0.1 eV, is highest (1.41) at −0.50 eV. It stays above half of that from −2.83 to −0.12 eV, which reaches beyond those 1.5 eV. Within 1.5 eV of the Fermi level it is lowest (0.39) at +0.75 eV."]}, "run_times": {"this_property": ["Our DFT code, r²SCAN single point with density of states (12 atoms, 9×9×9 k-mesh, 17×17×17 k-mesh for the density of states): 4.5 min on 16 vCPUs (Intel Xeon)."]}}